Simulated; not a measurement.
{"formula": "Y3Au2Zn9", "space_group": "Immm", "property": "electric field gradients and quadrupole couplings", "method": {"name": "r²SCAN", "program": "dft", "known_error": "These runs use's own PAW data, which differ from the ground state's."}, "notes": ["The gradients are for atoms at rest. Vzz is the tensor's principal value of largest size. A coupling is the size of eQVzz/h, for the isotope's tabulated quadrupole moment Q (Stone, IAEA, INDC(NDS)-0833, 2021). A site's number counts its element's sites in the structure's order.", "Spin–orbit coupling is left out, which can move the gradients at and beside Au. In our tests it moved some heavy elements' by next to nothing, and Bi's in Bi₂Se₃ by over half."], "caution": "Some of these results are doubtful; see the notes after them.", "structure": {"cell": {"a": 4.322, "b": 8.833, "c": 13.04}, "sites": [["Y", "2a", 0, 0, 0], ["Y", "4i", 0, 0, 0.3017], ["Au", "4h", 0, 0.1988, 0.5], ["Zn", "2d", 0.5, 0, 0.5], ["Zn", "8l", 0, 0.2787, 0.1356], ["Zn", "8l", 0, 0.3611, 0.3314]], "relaxed_in": "r²SCAN", "starting_structure": "a calculated one from the Alexandria database"}, "values": {"sites": {"Y1": {"Vzz_1e21_V_per_m2": -7.45, "asymmetry": 0.43}, "Y2": {"Vzz_1e21_V_per_m2": 3.77, "asymmetry": 0.51}, "Au": {"Vzz_1e21_V_per_m2": -15.1, "asymmetry": 0.97, "isotope": "197Au", "quadrupole_coupling_size_MHz": 200, "highest_NQR_line_MHz": 115}, "Zn1": {"Vzz_1e21_V_per_m2": 2.21, "asymmetry": 0.23, "isotope": "67Zn", "quadrupole_coupling_size_MHz": 6.51, "highest_NQR_line_MHz": 1.93}, "Zn2": {"Vzz_1e21_V_per_m2": -2.64, "asymmetry": 0.74, "isotope": "67Zn", "quadrupole_coupling_size_MHz": 7.78, "highest_NQR_line_MHz": 2.15}, "Zn3": {"Vzz_1e21_V_per_m2": 3.56, "asymmetry": 0.8, "isotope": "67Zn", "quadrupole_coupling_size_MHz": 10.5, "highest_NQR_line_MHz": 2.87}}}, "ground_state": {"method": "r²SCAN", "program": "dft", "energy_above_hull_meV_per_atom": 28, "magnetic_order": "none"}, "notes_on_the_results": {"notes": ["By Löwdin's projections in the DFT code, Au's d orbitals hold 9.70 electrons, and dxy + dx²−y² − (dxz + dyz)/2 − dz² is +0.02, with z along the axis of Vzz. These counts move charge from anions to cations, so they compare only between sites with like neighbours, and to about 0.03 electron. A positive imbalance makes Vzz more positive, but uneven p orbitals, which aren't counted, often outweigh it.", "The gradient at Au is less sure than the known error says. Those of linear gold(I) were 11 to 38% too small, and those of square-planar gold(III) up to 1.9 mm/s off, most of all where the measured one is near zero.", "At Y1, Y2, Zn1, Zn2 and Zn3, a coarser mesh of k-points may change the gradient by up to a quarter, or by 0.04 × 10²¹ V/m² where it is small.", "Where the asymmetry is near 1, Vzz's sign and axis say little."]}, "run_times": {"this_property": ["r²SCAN single point with electric field gradients (14 atoms, 768 k-points): 84 s on 4 vCPUs (Intel Xeon).", "r²SCAN single point with electric field gradients on a coarser k-mesh as a check (14 atoms, 400 k-points): 21 s on 4 vCPUs (Intel Xeon).", "r²SCAN single point (14 atoms, 400 k-points): 19 s on 16 vCPUs (AMD EPYC).", "Together these used 12 vCPU-minutes."]}}